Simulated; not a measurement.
{"formula": "BaMgIn", "space_group": "P4/nmm", "property": "orbital make-up of the electronic states", "method": {"name": "r²SCAN, with Löwdin's projections of the states", "program": "our DFT code", "known_error": "In our tests on 61 crystals, our DFT code and VASP agreed within 0.05 eV on a centre and 1 point on a share nine times in ten, but another choice of orbitals often changes a share by 10 to 60% of itself, and typically moves a centre by 0.1 eV, or by 0.3 for an early metal's d and 0.7 for a metal's p."}, "notes": ["Our DFT code projects the states on free atoms' orbitals, made orthogonal by Löwdin's method, and our own script averages over energy, so counts and shares are approximate.", "A shell's centre is the mean energy of the middle 80% of its filled states, over all its element's atoms, and its marks are the means around their 10% and 90% points. Its count includes its share of the bonds, so a formally empty shell has one too.", "Energies are from the Fermi level, and states are counted down to −17 eV. A shell may have gaps between its marks, so its centre is a mean and needn't be a level. Weight in a distant band can pull a mark far out, and the centre too.", "Densities of states are of both spins, and are converged to about 5%, except beside narrow peaks and in dips. Those at the Fermi level are averaged over about 0.1 eV, so beside a steep edge they take in its tail.", "The rest of the states lies in shells that aren't named, such as most elements' outer s, or in no orbital, as between the atoms. Most metals' empty p shells aren't projected on, so their neighbours' counts and shares take in part of that weight.", "The empty d shell of Ba is projected on for the shares, and not for the counts.", "The d shell of Ba is wide enough to take in part of the neighbours' states, so its weight at the Fermi level can be too high.", "These states are calculated without spin–orbit coupling, which would split Ba 5p and In 5p."], "structure": {"origin_choice": 2, "cell": {"a": 5.008, "c": 8.252}, "sites": [["Ba", "2c", 0.25, 0.25, 0.3312], ["Mg", "2a", 0.75, 0.25, 0], ["In", "2c", 0.25, 0.25, 0.7955]], "relaxed_in": "r²SCAN", "starting_structure": "a calculated one from the Alexandria database"}, "values": {"filled_shells": {"Ba 5p": {"electrons_per_atom": 6.0, "centre_eV": -14.04, "lower_mark_eV": -14.3, "upper_mark_eV": -13.9}, "In 5s": {"electrons_per_atom": 1.7, "centre_eV": -5.17, "lower_mark_eV": -6.2, "upper_mark_eV": -2.5}, "In 5p": {"electrons_per_atom": 3.5, "centre_eV": -1.15, "lower_mark_eV": -3.0, "upper_mark_eV": -0.2}}, "states_at_the_fermi_level_per_eV_per_atom": 0.64, "mean_states_per_eV_per_atom_in_ranges_from_the_fermi_level": {"−1.5 to 0 eV": 0.68, "−0.3 to 0 eV": 0.75, "0 to 0.3 eV": 0.59, "0 to 1.5 eV": 0.56}, "shares_at_the_fermi_level_percent": {"In 5p": 55, "Ba 5d": 35, "In 5s": 1, "the rest": 8}, "states_at_the_fermi_level_per_eV_per_atom_of_its_element": {"Ba 5d": 0.68, "In 5s": 0.025, "In 5p": 1.07}}, "ground_state": {"method": "r²SCAN", "program": "our DFT code", "energy_above_hull_meV_per_atom": 0, "magnetic_order": "none"}, "notes_on_the_results": {"notes": ["Within 1.5 eV of the Fermi level the density of states, per eV and atom and averaged over about 0.1 eV, is highest (1.21) at −0.50 eV. It stays above half of that from −0.88 to +0.08 eV. Within 1.5 eV of the Fermi level it is lowest (0.18) at +0.70 eV."]}, "run_times": {"this_property": ["Our DFT code, r²SCAN single point with density of states, 2 runs (6 atoms, 245 k-points, 1,352-point k-mesh for the density of states): 27 to 29 s each on 4 vCPUs (AMD EPYC).", "Of these, the runs added for the analysis of the shells (methods run: r²SCAN) used 1.9 vCPU-minutes.", "Of these, the runs added for the analysis of the Fermi level (methods run: r²SCAN) used 1.8 vCPU-minutes.", "A calculation may also rest on runs that weren't added for it."]}}